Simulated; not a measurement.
{"formula": "CuInZrSe3", "space_group": "Cmcm", "property": "point defect", "of": {"defect": "Zr on Cu's site"}, "method": {"name": "HSE06 supercell at one k-point, with the atoms held where r²SCAN left them after a search in PBEsol, and corrected for its size", "program": "VASP 6.6.1, with our DFT code for the band gap and the permittivities, and pydefect 0.10.1 for the correction"}, "notes": ["Only the nearest neighbours are listed, so longer bonds may be left out.", "The remaining notes are on the crystal's structure and ground state.", "r²SCAN puts Cu's and Ag's filled d levels too high, so such a compound's gap is typically 0.6 to 1.1 eV too narrow, and can close."], "caution": "Some of these results are doubtful; see the notes after them.", "structure": {"cell": {"a": 3.845, "b": 14.425, "c": 10.137}, "sites": [["Cu", "4c", 0, 0.4647, 0.25], ["In", "4c", 0, 0.749, 0.25], ["Zr", "4a", 0, 0, 0], ["Se", "4c", 0, 0.0691, 0.25], ["Se", "8f", 0, 0.3716, 0.0532]], "relaxed_in": "r²SCAN", "starting_structure": "a calculated one from the Alexandria database"}, "values": {"host_band_gap_eV": 0.79, "stable_charges": [3, 2, 1, 0], "further_charges_may_be_stable": true, "transition_levels": [{"charges": "+3/+2", "above_valence_band_eV": 0.56, "below_conduction_band_eV": 0.23}, {"charges": "+2/+1", "above_valence_band_eV": 0.67, "below_conduction_band_eV": 0.12}, {"charges": "+1/0", "above_valence_band_eV": 0.79, "below_conduction_band_eV": 0.0, "kind": "shallow donor"}]}, "ground_state": {"method": "r²SCAN", "program": "our DFT code", "energy_above_hull_meV_per_atom": 51, "magnetic_order": "none"}, "notes_on_the_results": {"notes": ["Charges from +3 to +1 were calculated, in a supercell of 60 atoms whose images lie 10.1 Å apart. There, at one mean-value k-point, away from Γ, VASP relaxed twelve defect structures with PBEsol, and then, with r²SCAN, the best at each charge that the defect held. A relaxation stops, often at its first step in the second functional, once it is predicted to gain under 4 meV more in the first or 8 meV in the second, and that gain is counted. One that runs out of steps may have up to 50 meV left. The size correction (after Kumagai and Oba) uses a static permittivity of 40 to 75 by axis, from our DFT code's perturbation theory with r²SCAN. That functional gives this crystal a direct gap of only 0.44 eV, so the permittivity is a rough one, from a coarse k-mesh that avoids the points of high symmetry.", "VASP then ran HSE06 on three of the defect's structures and on the perfect cell, with the atoms held. Those are the states that were stable in r²SCAN or might become so, with any other spin that lay lowest in PBEsol but that neither of the two could hold, and the hybrid hasn't tested any other charge. The valence-band top is the perfect cell's highest level, moved by r²SCAN's step from its k-point to the true top, and the gap of 0.8 eV is HSE06's by our DFT code.", "As the Fermi level rises through the gap, the defect's charge goes from +3 to +2, then +1, then 0. (+3/+2) lies 0.56 eV above the valence-band top and 0.23 eV below the conduction-band bottom. (+2/+1) lies 0.67 eV above the valence-band top and 0.12 eV below the conduction-band bottom. (+1/0) is shallow: no supercell had that charge, and a hydrogen-like model with a calculated band mass of 0.51 free-electron masses binds it by under 0.01 eV. No negative state was found to be stable in the gap.", "Counting from the valence-band top, the study from r²SCAN's energies, in the same gap, has (+3/+2) at 0.55 eV; (+2/+1) at 0.68 eV; (+1/0) shallow, under 0.01 eV from the conduction-band bottom by a hydrogen-like model.", "At a charge of +3, it has 4 Se at 2.50 to 2.54 Å, where Cu had 4 Se at 2.40 to 2.44 Å, and lies 0.5 Å off the site. At a charge of +2, with one unpaired electron and 61% of the atoms' spin on three Zr, it has 4 Se at 2.55 Å, where Cu had 4 Se at 2.40 to 2.44 Å. At a charge of +1, it has 4 Se at 2.57 Å, where Cu had 4 Se at 2.40 to 2.44 Å.", "Where Zr has a partly filled d or f shell, its levels are less sure, since its structures and spins come from semilocal functionals, and a hybrid too can misplace such a shell. No run was made at a charge of 0, so a deeper state there isn't ruled out. No run was made at a negative charge, since the search stops where PBEsol shows no level of the defect's own for more electrons, so such a state isn't ruled out.", "A shallow level's depth isn't the hybrid's own, since the model takes its mass and permittivity from the study in r²SCAN. The charge +2 is stable by only 0.05 eV, which is within this method's error, so it may not be stable at all."], "on_the_method": {"known_error": "This sort of defect wasn't checked systematically, but donors' levels deeper than 0.1 eV were 0.3 eV from measured ones on average, and anion vacancies' 0.5 eV."}}, "run_times": {"this_property": ["Our DFT code, r²SCAN single point, 2 runs (12 atoms): 12 s (48 k-points) and 21 s (144 k-points) on 4 vCPUs (AMD EPYC).", "Our DFT code, HSE06 single point with band energies (12 atoms, 81 k-points, bands at 4 k-points): 4.2 min on 16 vCPUs (AMD EPYC).", "Our DFT code, HSE06 single point (12 atoms, 81 k-points): 1.8 min on 16 vCPUs (AMD EPYC).", "Our DFT code, r²SCAN single point with band energies (12 atoms, 80 k-points, bands at 4 k-points): 17 s on 4 vCPUs (AMD EPYC).", "Our DFT code, r²SCAN DFPT permittivity and Born charges with their ground state (12 atoms, 48 k-points): 4.4 min on 16 vCPUs (AMD EPYC).", "Our DFT code, r²SCAN DFPT Γ-point phonons with their ground state (12 atoms, 48 k-points): 22 min on 16 vCPUs (AMD EPYC).", "pydefect, finite-size charge corrections, 20 runs: 2 to 4 s each on 4 vCPUs (AMD EPYC), summing to 47 s.", "Its runs, timed or not, include those on the perfect crystal, and the semilocal search for the defect's structures."]}}